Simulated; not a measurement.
{"formula": "W2MoSe6", "space_group": "P3m1", "property": "electronic permittivity and Born charges", "method": {"name": "HSE06 perturbation theory, with the ions held, on the structure from r²SCAN+rVV10", "program": "dft", "known_error": "In our tests of HSE06 on 19 crystals without moments, the electronic permittivity was typically 2% from the measured one, and at worst 35% too low."}, "notes": ["The indices and the reflectance, at normal incidence, hold well below the gap and above the vibrations, and the polarisability is by Clausius and Mossotti's relation. A single permittivity is a mean over directions, and the single index and the reflectance follow from the mean electronic permittivity. The principal indices are listed lowest first, and the birefringence is their spread.", "Tensors have x along a and y in the plane of a and b, and a Born tensor is that of the atom at its site's listed position, with a row for each direction of the field. An element's sites are numbered in the structure's order.", "The structure's stability wasn't tested in HSE06.", "The values leave out spin–orbit coupling.", "The remaining notes are on the crystal's structure and ground state.", "The gap in r²SCAN+rVV10 is typically 20 to 30% too narrow, by our tests."], "caution": "Some of these results are doubtful; see the notes after them.", "values": {"electronic_permittivity": 11.2, "refractive_index": 3.34, "principal_refractive_indices": [2.324, 3.749, 3.749], "birefringence": 1.425, "reflectance_below_the_gap": 0.291, "electronic_polarisability_Å3_per_formula_unit": 35.3, "electronic_permittivity_tensor": [[14.1, 0, 0], [0, 14.1, 0], [0, 0, 5.4]], "born_charges_e": [{"site": "W1", "mean": -0.97, "tensor": [[-1.2, 0, 0], [0, -1.2, 0], [0, 0, -0.51]]}, {"site": "W2", "mean": -0.99, "tensor": [[-1.22, 0, 0], [0, -1.22, 0], [0, 0, -0.54]]}, {"site": "Mo", "mean": -1.39, "tensor": [[-1.78, 0, 0], [0, -1.78, 0], [0, 0, -0.61]]}, {"site": "Se1", "mean": 0.5, "tensor": [[0.61, 0, 0], [0, 0.61, 0], [0, 0, 0.27]]}, {"site": "Se2", "mean": 0.49, "tensor": [[0.61, 0, 0], [0, 0.61, 0], [0, 0, 0.26]]}, {"site": "Se3", "mean": 0.49, "tensor": [[0.6, 0, 0], [0, 0.6, 0], [0, 0, 0.26]]}, {"site": "Se4", "mean": 0.7, "tensor": [[0.89, 0, 0], [0, 0.89, 0], [0, 0, 0.32]]}, {"site": "Se5", "mean": 0.69, "tensor": [[0.89, 0, 0], [0, 0.89, 0], [0, 0, 0.3]]}, {"site": "Se6", "mean": 0.48, "tensor": [[0.6, 0, 0], [0, 0.6, 0], [0, 0, 0.25]]}]}, "structure": {"cell": {"a": 3.301, "c": 20.304}, "sites": [["W", "1a", 0, 0, 0], ["W", "1b", "1/3", "2/3", 0.3237], ["Mo", "1a", 0, 0, 0.6469], ["Se", "1a", 0, 0, 0.2417], ["Se", "1a", 0, 0, 0.4057], ["Se", "1b", "1/3", "2/3", 0.082], ["Se", "1b", "1/3", "2/3", 0.5652], ["Se", "1b", "1/3", "2/3", 0.7286], ["Se", "1b", "1/3", "2/3", 0.918]], "relaxed_in": "r²SCAN+rVV10", "starting_structure": "a calculated one from the Alexandria database"}, "ground_state": {"method": "r²SCAN+rVV10", "program": "dft", "energy_above_hull_meV_per_atom": 11, "magnetic_order": "none"}, "notes_on_the_results": {"notes": ["Those differ slightly, which adds to the error of any difference between the runs, and can by itself fail a check.", "The field's k-mesh was a little too coarse. So HSE06's response is corrected by two thirds of the change that r²SCAN shows from that mesh to a converged one, since HSE06's electronic permittivity changed by about that share in our tests. Uncorrected, the mean electronic permittivity is 11.06.", "Where the gap without exact exchange is narrow or closed, as it is here, HSE06's electronic permittivity can be far off.", "The remaining notes are on the crystal's structure and ground state.", "In a separate calculation of its elastic constants at 0 K, a strain lowered the structure's energy, so it came out mechanically unstable. These values are for it undistorted.", "The crystal lies 11 meV per atom above another structure of this formula, one from our own calculations in space group Cmcm."]}, "run_times": {"this_property": ["HSE06 single point (9 atoms, 98 k-points): 20 s on 16 vCPUs (AMD EPYC).", "HSE06 DFPT permittivity and Born charges with their ground state (9 atoms, 98 k-points): 9.6 min on 32 vCPUs (Intel Xeon).", "r²SCAN DFPT permittivity and Born charges with their ground state (9 atoms, 98 k-points): 58 s on 16 vCPUs (AMD EPYC).", "r²SCAN DFPT permittivity and Born charges with their ground state (9 atoms, 144 k-points, further k-points of its own for the field's response): 27 s on 16 vCPUs (AMD EPYC).", "Together these used 5.6 vCPU-hours."]}}